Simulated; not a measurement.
{"formula": "RhAl", "space_group": "Pm-3m", "property": "electron–phonon coupling and superconductivity", "method": {"name": "Harmonic phonons and their coupling to the electrons by linear response in r²SCAN, without spin–orbit coupling, and then the isotropic Eliashberg equations, with an assumed μ* of 0.13, the conventional value (arXiv:cond-mat/9604124), which we take at the phonons' root mean square energy", "program": "dft", "known_error": "In our tests on 39 superconductors it gave 0.3 to 5.5 times the measured transition temperature, and typically 1.3 times, on 20 its λ was typically 1.5 times the value inferred from experiment, and a few metals that hardly superconduct, or don't, got transitions of up to 12 K."}, "notes": ["The mesh of phonons stands for a supercell 13 Å wide. The electrons' smearing of 0.4 eV, with which the phonons were calculated, can hide a weak charge-density wave.", "A transition temperature of zero means that none was found down to 0.1 K."], "structure": {"cell": {"a": 2.978}, "sites": [["Rh", "1a", 0, 0, 0], ["Al", "1b", 0.5, 0.5, 0.5]], "relaxed_in": "r²SCAN", "starting_structure": "a calculated one from the Materials Project"}, "values": {"electron_phonon_coupling_lambda": 0.12, "lambda_by_the_element_that_moves": {"Rh": 0.09, "Al": 0.03}, "three_lowest_branches_share_of_lambda_percent": 79, "most_strongly_coupled_share_of_the_zone_that_gives_half_of_lambda_percent": 25, "superconducting_temperature_K": 0.0, "superconducting_temperature_at_other_mu_star_K": {"0.10": 0, "0.16": 0}, "superconducting_temperature_anisotropic_K": 0.0, "sommerfeld_coefficient_with_phonon_enhancement_mJ_per_K2_per_mol_of_formula_units": 1.1, "states_of_both_spins_at_fermi_level_per_eV_per_atom": 0.22, "plasma_energy_eV": 5.0, "root_mean_square_fermi_speed_1e6_m_per_s": 0.76, "coupling_weighted_logarithmic_mean_phonon_energy_meV": 21, "coupling_weighted_root_mean_square_phonon_energy_meV": 26, "lambda_times_mean_square_phonon_energy_meV2": 76, "phonon_energy_below_which_half_of_lambda_lies_meV": 20, "highest_phonon_energy_meV": 50}, "ground_state": {"method": "r²SCAN", "program": "dft", "energy_above_hull_meV_per_atom": 0, "magnetic_order": "none"}, "notes_on_the_results": {"notes": ["With an eighth of the points on the mesh for the Fermi surface, λ comes out 4% higher. The full mesh's density of states is within 3% of the converged one. The phonons' own mesh wasn't refined. The phonons were calculated directly at only some of the wavevectors that would double the primitive cell, so an instability there could be missed. They are only interpolated at q = (0.5, 0, 0) and q = (0.5, 0.5, 0) in the reciprocal axes of the cell that is given."]}, "run_times": {"this_property": ["r²SCAN single point (2 atoms, 500 k-points): 1 s on 4 vCPUs (AMD EPYC).", "r²SCAN relaxation, 2 runs (2 atoms): 4 s (8,788 k-points, 2 steps) and 6 s (3,456 k-points, 3 steps) on 4 vCPUs (AMD EPYC).", "r²SCAN DFPT electron–phonon coupling with its ground state, Boltzmann resistivity and Eliashberg equations (2 atoms, 1,458 k-points, 54-point q-mesh, 27,648-point fine k- and q-mesh): 1.8 min on 16 vCPUs (AMD EPYC).", "Together these used 29 vCPU-minutes."]}}